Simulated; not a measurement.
{"what": "Modifying a surface, as before an etch: added Br, on bare Pt(111)", "coverage": "4 Br atoms in the cell, which is 5.0 per nm², or 1/3 for each (1×1) cell of the unreconstructed face", "series": "The coverage changes, through 1, 3, 4, 6, 9 and 12 in the cell.", "method": "Plane-wave PAW DFT in our DFT code, with a smooth cutoff centred on 570 eV, a shifted 4×4 mesh, a dipole correction, and Gaussian smearing of 0.2 eV, extrapolated to zero. Slabs and gases were relaxed in r²SCAN+rVV10. RPBE and rev-vdW-DF2 are single points on the r²SCAN+rVV10 structures and lattice, and of those only rev-vdW-DF2 has dispersion. The cell keeps the untreated lattice, so a modified layer can be strained. Energies have no zero-point, thermal or spin–orbit terms, and none is a barrier. Each slab's energy had a search for lower electronic states, spin-polarised ones included. Each gas is the lowest of a few shapes, in each functional's own lowest spin, which needn't be the measured ground state.", "starting_surface": "Pt₆₀, over 80.1 Å². The slab was cut from the bulk crystal, with 5 atomic layers. The lowest 2 are held at the bulk's places.", "search": "Basin hopping with short anneals, on the learned potentials PET-MAD-XS and PET-MAD-S (1.6), which have no spin, tried 9,958 structures, with the added atoms on the surface, in its bonds and beneath it. The lowest structures with other added elements were also tried here, first on a learned potential. The structure shown was missed by this coverage's own search, and made from the lowest with another element in the added one's place. The surface's own atoms could move, but none was added or lost. A structure didn't count if a molecule had come off, if two like added atoms had bonded, if one lay among the held atoms, or if it stood over 6 Å above the starting top. DFT calculated 14 of them and relaxed 14, with PET-MAD-S choosing the optimiser's steps. 3 others went uncalculated, for want of time. The lowest in this cell needn't be the real surface's form, nor one that it can reach.", "known_errors": "This kind's check against measurements passed for structures, and missed for energies and levels. In r²SCAN+rVV10, 25 bond lengths of adatoms on metals, Si and Ge were off by a mean 1.3% (0.03 Å), and the commonest site was right in all 30 layers, though for I on Ni(100) the lowest structure was a rebuilt one, and not the measured overlayer. It overbound H, O, Cl and I on metals by a mean 12% of the bond to the free atom (0.41 eV in 14 cases, against a mark of 8%), and by 28% in the four with a halogen. On those 14, rev-vdW-DF2 erred by 12% and RPBE by 5%. They take the lowest calculated coverage, which can be below the measured one. In r²SCAN+rVV10, eight changes of a work function, ionisation energy or electron affinity were off by a mean 38% (0.51 eV, against a mark of 25%), and 11 of 12 measured signs were right. The largest error was 87% (2.6 eV), for O on diamond, where the search found a rebuilt layer that the real surface needn't have. Against nine measured enthalpies of reactions among main-group gases, the bare electronic energies were off by a mean 2% (0.16 eV) in r²SCAN+rVV10, 8% in RPBE, 5% in rev-vdW-DF2 and 2% in HSE06. Against four of tungsten's fluorides, which also lack spin–orbit coupling, r²SCAN+rVV10 overbound by a mean 7% (0.9 eV). Removal energies haven't been checked against measurements, and aren't etch rates. They can jump by several eV between coverages, with how well the hole heals. Of about 1,600 whose remaining atoms another calculation also reached, a fifth were over 10% lower with the rest in its lowest known form. RPBE's removal energies can be far below the others'. In one test each on Si, TiN and HfO₂, relaxing the slabs in RPBE at its own volume raised them by 1, 5 and 19% (up to 0.65 eV), which closed under a fifth of that difference. A second search, twice as hard and from another seed, ended over 0.05 eV a cell above or below the first in 3 of 78 plain overlayers, and in 33 of 76 rebuilt layers. Those 33 differed by a median 3% of the mean reaction energy (0.04 eV), and four by over 10%. On the same structures and one k-point, VASP differed from our DFT code by a mean 0.7% in both 173 reaction energies (0.01 eV) and 100 removal energies (0.03 eV).", "doubts": ["Some of these results are doubtful; see the notes after them."], "lowest_structure_in_r²SCAN+rVV10": "The added atoms lie on the surface, and break none of its back bonds.", "reaction_energies_eV (negative is downhill)": [{"reaction": "1/2 Br₂(g) → Br(surface)", "mean_from_the_starting_surface": {"r²SCAN+rVV10": -1.65, "RPBE": -0.81, "rev-vdW-DF2": -1.41}, "methods_on_its_sign": "they agree", "mean_from_3_to_4_in_the_cell": {"r²SCAN+rVV10": -1.55, "RPBE": -0.71, "rev-vdW-DF2": -1.31}}, {"reaction": "Br(g) → Br(surface)", "mean_from_the_starting_surface": {"r²SCAN+rVV10": -2.82, "RPBE": -1.93, "rev-vdW-DF2": -2.66}, "methods_on_its_sign": "they agree"}, {"reaction": "HBr(g) → Br(surface) + 1/2 H₂(g)", "mean_from_the_starting_surface": {"r²SCAN+rVV10": -1.13, "RPBE": -0.34, "rev-vdW-DF2": -0.97}, "methods_on_its_sign": "they agree"}], "taking_off_an_atom": {"about": "The energy to take one atom of the surface into the gas, alone or with ligands from within 5 Å. PET-MAD-S ranked up to 12 unlike atoms that have enough within that reach, mostly with only their own and the nearest others, and DFT relaxed what the easiest of those left behind. That had no further search, so each value is an upper bound on its reaction's energy in this cell. A lone atom was taken from a modified site. Bonds and moves are net changes, since a like atom can drop into the hole. Only these products were tried.", "from_this_surface": [{"leaves_as": "Pt(g)", "its_unpaired_electrons_in_r²SCAN+rVV10": 2, "energy_eV": {"r²SCAN+rVV10": 6.29, "RPBE": 4.72, "rev-vdW-DF2": 6.06}, "methods_on_the_sign": "they agree", "bonds_cut": {"Pt–Pt": 9, "Pt–Br": 1}, "net_bonds_gained_by_the_rest": {"Pt–Br": -1}, "atoms_tried": 1, "largest_move_of_the_rest_Å": 1.19}, {"leaves_as": "PtBr₂(g)", "its_unpaired_electrons_in_r²SCAN+rVV10": 2, "energy_eV": {"r²SCAN+rVV10": 5.58, "RPBE": 2.95, "rev-vdW-DF2": 5.02}, "methods_on_the_sign": "they agree", "bonds_cut": {"Pt–Pt": 9, "Pt–Br": 5}, "its_ligands": "It had 1 of its 2 ligands, and took 1 from other atoms.", "atoms_tried": 1, "largest_move_of_the_rest_Å": 0.18, "with_the_rest_in_its_lowest_known_form": {"about": "Another calculation reached a lower structure of the remaining atoms, by taking PtBr₄ off the surface with added Br (6 in the cell). Getting there from this one may take several hops, which weren't calculated.", "energy_eV": {"r²SCAN+rVV10": 5.06, "RPBE": 2.38, "rev-vdW-DF2": 4.53}}}, {"leaves_as": "PtBr₄(g)", "its_unpaired_electrons_in_r²SCAN+rVV10": 2, "energy_eV": {"r²SCAN+rVV10": 7.64, "RPBE": 3.87, "rev-vdW-DF2": 6.67}, "methods_on_the_sign": "they agree", "bonds_cut": {"Pt–Br": 11, "Pt–Pt": 9}, "its_ligands": "It had 1 of its 4 ligands, and took 3 from other atoms.", "atoms_tried": 1, "largest_move_of_the_rest_Å": 0.11, "doubts": ["Some of these results are doubtful; see the notes after them."], "notes_on_the_results": {"doubts": ["It's magnetic in r²SCAN+rVV10 (10.6 μB over all atoms) but hardly or not at all in RPBE, so that may be r²SCAN's known excess of magnetism."]}}], "from_the_starting_surface": [{"leaves_as": "Pt(g)", "its_unpaired_electrons_in_r²SCAN+rVV10": 2, "energy_eV": {"r²SCAN+rVV10": 7.4, "RPBE": 5.82, "rev-vdW-DF2": 7.03}, "methods_on_the_sign": "they agree", "bonds_cut": {"Pt–Pt": 9}, "atoms_tried": 1, "largest_move_of_the_rest_Å": 0.11, "doubts": ["Some of these results are doubtful; see the notes after them."], "notes_on_the_results": {"doubts": ["It's magnetic in r²SCAN+rVV10 (11.0 μB over all atoms) but hardly or not at all in RPBE, so that may be r²SCAN's known excess of magnetism."]}}]}, "the_modified_layer": {"about": "All in r²SCAN+rVV10, as means over each group. For the surface's own atoms, two numbers are the values before and after the modification. Bonds are judged by distance. A back bond joins two of the starting surface's atoms, other than H and terminal groups, and counts as broken once it's 25% longer or another atom has gone into it. ICOHP (more negative for a stronger covalent bond, and not a bond energy) and the bond order ICOBI come from our DFT code's own, still provisional projection, and compare only between bonds of the same elements. Bader's charges are left out where their basins are in doubt. Löwdin's depend on the projection, and show only trends.", "added_atoms": [{"atoms": "4 Br, bonded to 3 Pt, in an fcc hollow", "height_over_those_Å": 2.03, "Bader_charge_e": -0.2, "Löwdin_charge_e": -0.17, "Br–Pt": {"length_Å": 2.623, "ICOHP_eV": -1.45, "ICOBI": 0.23}}], "lowest_and_highest_added_atom_over_the_starting_top_Å": [2.03, 2.03], "mean_distance_to_the_nearest_like_added_atom_Å": {"Br": 4.8}, "the_surface's_atoms": [{"atoms": "12 Pt, bonded to 1 Br of the added atoms", "rise_Å": 0.0, "Bader_charge_e": [-0.05, 0.04], "change_of_Löwdin_charge_e": 0.1, "size_of_the_Hirshfeld_moment_μB": [0.18, 0], "back_bonds_an_atom": {"before": 9.0, "kept": 9.0}, "kept_back_bonds": {"to": "Pt", "length_Å": [2.782, 2.778], "ICOHP_eV": [-1.08, -1.04], "ICOBI": [0.184, 0.163]}}], "broken_back_bonds_in_the_cell": 0, "the_cell's_net_and_summed_absolute_moments_μB": {"before": [14.55, 14.5]}}, "levels_eV": {"work_function_before_and_after": {"r²SCAN+rVV10": [5.79, 5.0], "RPBE": [5.5, 4.72], "rev-vdW-DF2": [5.93, 5.03]}, "its_change": {"r²SCAN+rVV10": -0.79, "RPBE": -0.78, "rev-vdW-DF2": -0.9}}, "other_structures": {"others_that_r²SCAN+rVV10_relaxed_to_within_0.01_to_0.2_eV_a_cell": 6, "some_with_other_sites_or_bonds (which needn't be the next lowest)": [{"r²SCAN+rVV10_energy_above_this_one_eV_a_cell": 0.09, "added_atoms": "4 Br bonded to 2 Pt. Broken bonds of the surface's own: 0."}, {"r²SCAN+rVV10_energy_above_this_one_eV_a_cell": 0.13, "added_atoms": "2 Br bonded to 3 Pt, in an fcc hollow; 1 Br bonded to 1 Pt; 1 Br bonded to 2 Pt. Broken bonds of the surface's own: 0."}, {"r²SCAN+rVV10_energy_above_this_one_eV_a_cell": 1.13, "added_atoms": "2 Br bonded to 1 Pt; 2 Br bonded to 3 Pt. Broken bonds of the surface's own: 12. New ones: 12."}]}, "structure": {"about": "Relaxed in r²SCAN+rVV10, in Cartesian Å, and without its 36 deepest atoms.", "cell": [[9.615, 0.0, 0.0], [-4.807, 8.327, 0.0], [0.0, 0.0, 29.0]], "added": ["Br 7.21 1.38 13.08", "Br 4.80 5.54 13.08", "Br 2.40 1.38 13.08", "Br 0.00 5.54 13.08"], "others": ["Pt 3.98 4.11 11.05", "Pt -3.24 8.27 11.04", "Pt 4.06 1.38 11.04", "Pt -0.75 1.38 11.04", "Pt 6.38 2.82 11.04", "Pt 3.98 6.98 11.04", "Pt 1.57 8.27 11.04", "Pt 1.65 5.55 11.04", "Pt -0.83 4.11 11.04", "Pt 1.57 2.82 11.04", "Pt -3.15 5.55 11.04", "Pt -0.83 6.98 11.04", "Pt 3.21 2.79 8.77", "Pt -4.00 6.95 8.77", "Pt 3.19 5.55 8.77", "Pt 5.59 1.39 8.77", "Pt 5.62 4.15 8.77", "Pt 0.78 1.39 8.77", "Pt -1.59 2.79 8.77", "Pt 3.21 8.31 8.77", "Pt 0.81 6.95 8.77", "Pt -1.59 8.31 8.77", "Pt 0.81 4.15 8.77", "Pt -1.62 5.55 8.77"]}, "notes_on_the_results": {"doubts": ["Of the starting surface: It's magnetic in r²SCAN+rVV10 (14.5 μB over all atoms) but hardly or not at all in RPBE, so that may be r²SCAN's known excess of magnetism."]}, "run_times": ["r²SCAN+rVV10 relaxation of the starting surface in our DFT code, with other functionals' single points (60 atoms): 2,117 s on 16 vCPUs (AMD EPYC).", "r²SCAN+rVV10 relaxations of a gas in our DFT code, with other functionals' single points, 7 runs (1 to 5 atoms): 29 to 3,053 s each on 8 vCPUs (AMD EPYC).", "relaxations with the treatment undone, on the learned potential PET-MAD-S (1.6): 13 s on 32 vCPUs (AMD EPYC).", "r²SCAN+rVV10 relaxations of the surfaces that products leave behind, in our DFT code, with other functionals' single points, 2 runs (59 to 61 atoms): 1,170 to 4,312 s each on 32 vCPUs (AMD EPYC, Intel Xeon 6975P-C).", "basin hopping on the learned potentials PET-MAD-XS and PET-MAD-S (1.6), 2 runs (64 atoms): 532 to 566 s each on 16 vCPUs (Intel Xeon).", "r²SCAN+rVV10 relaxations of a coverage's candidates in our DFT code, with other functionals' single points, 2 runs (64 atoms): 1,353 to 19,674 s each on 32 vCPUs (AMD EPYC).", "relaxations with a learned potential, and not DFT (64 atoms): 2 s on one shared H100."]}